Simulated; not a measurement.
{"material": "amorphous SiO₂/largely crystalline HfO₂ with an oxide layer of 75% Mg and 25% V", "family": "dipole layers between amorphous silica and largely crystalline hafnia", "design": {"dopant": "V", "codopant": "Mg", "share": 75}, "added_cations_1e14_per_cm2": {"Mg": 5.44, "V": 1.81}, "method": "Learned potentials made this structure. NEP89 quenched the two films, and PET-MAD relaxed them, and then, with every mass set to 25 u, melted the middle of the stack at 5000 K, held it at 3200 K for 4.5 ps, cooled it to 1400 K in 9 ps and then to 100 K, and relaxed it. r²SCAN at 500 eV (PAW, Γ point, dipole correction) then relaxed it for up to 12 steps, towards 0.12 eV/Å. Atoms tagged 0 stayed where the potentials put them, and those tagged 2 moved as one body. The undoped stacks' and crystalline oxides' values were calculated beforehand in the DFT code, with the same PAW files. A threshold shift is the vacuum step of a blank, which is the same stack with a layer of HfO₂, less this stack's.", "check_against_measurements": "This method missed its check: for six elements, differences between mean shifts were 0.32 V off, where 0.25 was allowed and predicting no change gives 0.44. That supports a large change's direction, and not its size. The other quantities are unchecked. No measured shift was compared for V.", "limits": "There is no silicon channel, gate metal or fixed charge, and the layer was put at the interface by hand. The potentials have no explicit long-range electrostatics. PET-MAD's energies favour large dipoles more than r²SCAN's do, so it probably exaggerates differences between layers. The slab's free faces can set its gap. The melt's height is fixed by an assumed volume for each oxide, which the added thickness mostly repeats.", "note": "This is one small glass. Its step scatters from glass to glass by 0.6 to 1.2 V, depending on the layer, so only the mean of many is a prediction. A state's shares are as the DFT code divides it among the atoms, and another division would give other shares.", "zero_of_the_shifts": "The blank only adds HfO₂ to HfO₂, which should shift nothing, yet its vacuum step lies 0.26 ± 0.05 V from that of the stack with no layer, for an unknown cause. So the zero of these shifts is unsure by about that much, and those from the blank were mostly more negative than the measured ones.", "threshold_shift_of_all_cells_V": {"mean": -0.298, "standard_error": 0.081, "cells": 127, "mean_from_the_stack_with_no_layer": -0.029}, "r2SCAN": {"vacuum_step_hafnia_less_silica_eV": -2.696, "slab_gap_eV": 0.75, "highest_filled_state_shares": {"O": 0.94, "Si": 0.04, "Hf": 0.0, "Mg": 0.01, "V": 0.0}, "lowest_empty_state_shares": {"O": 0.23, "Si": 0.0, "Hf": 0.03, "Mg": 0.0, "V": 0.74}, "threshold_shift_V": 0.772, "largest_force_left_eV_per_angstrom": 0.117, "dopants": {"Mg": {"effective_coordination_number": 3.85, "oxygen_bond_angstrom": 1.956, "share_of_its_oxygens_on_Si": 0.7, "share_of_its_oxygens_on_Hf": 0.5}, "V": {"effective_coordination_number": 4.42, "oxygen_bond_angstrom": 1.765, "share_of_its_oxygens_on_Si": 0.11, "share_of_its_oxygens_on_Hf": 0.78}}, "Si_O_Si_bridges": 39, "oxygens_on_one_Si": 18, "O_O_bonds": 0}, "structure_from_the_learned_potentials": {"cell_angstrom": [10.5, 10.5, 29.0], "elements": "O O O O O Si O Si O O O O Si O Si O Si O Si O O O O Si O Si Si Si O Si O O O Si O Si Si O Si Si O O Si O O Si O Si O O O O O O O Si Si O O O O Si O O O O O O Si O O Si O O O O Hf O Hf Hf Hf Hf O O O O O O O Hf O O O O O O Hf O Hf Hf O O O O O O Hf O O O O Hf O Hf O O O Hf O Hf O O O O Hf O O O O O Hf Hf Hf O O Hf Hf O O Hf O Hf Hf Hf Mg O O V O O V O O Mg Mg Mg O Mg O O O Mg O", "tags": "1110100010101001100111111110100100011111110100100011001110100000010000101121112222212122212111212212111121221121212122222211221222121111121121121111111111111111111", "positions_angstrom": [[3.43, 2.048, 10.022], [1.757, 8.11, 12.674], [6.152, 0.083, 13.339], [7.817, 4.798, 8.229], [9.703, 5.326, 13.13], [1.522, 1.25, 6.478], [5.402, 3.393, 7.972], [4.64, 0.647, 6.61], [1.993, 7.908, 16.441], [2.52, 8.545, 5.658], [4.253, 4.642, 10.028], [1.077, 5.396, 6.959], [4.253, 0.707, 9.647], [9.558, 6.74, 8.19], [8.636, 4.002, 7.073], [9.759, 10.14, 12.084], [5.908, 7.169, 15.251], [3.071, 0.876, 6.364], [10.462, 2.067, 8.832], [4.514, 7.336, 14.485], [6.992, 6.604, 12.339], [7.089, 9.043, 11.355], [10.198, 6.859, 17.502], [9.971, 5.872, 11.693], [7.492, 3.363, 13.779], [2.114, 7.099, 11.488], [1.244, 9.294, 16.012], [1.106, 8.886, 6.376], [9.35, 7.462, 11.696], [4.436, 5.568, 5.977], [0.708, 10.421, 5.916], [0.916, 3.066, 9.777], [4.964, 9.688, 5.976], [10.241, 6.297, 6.771], [1.336, 2.779, 5.873], [8.897, 2.468, 14.043], [3.825, 4.617, 11.598], [7.604, 6.95, 9.788], [2.036, 2.486, 10.788], [10.12, 1.06, 11.566], [2.46, 7.69, 10.053], [9.28, 5.094, 10.43], [2.011, 4.146, 6.505], [9.479, 2.213, 12.542], [1.316, 8.785, 8.002], [4.153, 4.334, 8.457], [2.587, 3.624, 11.815], [5.995, 3.208, 6.448], [0.04, 7.7, 5.993], [4.352, 5.691, 7.598], [0.997, 5.99, 11.243], [5.319, 0.395, 10.811], [7.597, 3.036, 6.342], [9.241, 5.176, 6.104], [3.047, 10.138, 9.621], [7.735, 7.574, 11.284], [5.775, 9.818, 11.946], [9.753, 3.099, 7.814], [4.603, 8.759, 12.269], [5.626, 4.54, 5.583], [3.855, 8.33, 7.897], [4.02, 8.399, 6.267], [4.667, 7.1, 5.531], [5.421, 1.825, 5.844], [1.115, 1.322, 8.023], [1.277, 1.298, 11.578], [2.792, 3.655, 7.858], [5.012, 0.698, 8.194], [2.661, 8.774, 8.92], [3.067, 4.83, 5.463], [5.007, 4.549, 12.686], [8.626, 5.834, 9.159], [1.238, 4.789, 17.571], [5.592, 7.347, 16.856], [2.233, 1.977, 23.536], [3.55, 10.497, 17.721], [2.057, 6.628, 17.926], [5.789, 3.174, 19.549], [7.483, 8.375, 23.108], [2.231, 5.788, 22.013], [0.482, 8.376, 23.111], [0.483, 3.124, 23.111], [7.483, 6.902, 21.72], [7.529, 0.474, 17.729], [0.482, 9.626, 21.526], [3.737, 7.714, 18.723], [0.483, 1.653, 21.721], [5.734, 7.23, 23.535], [0.483, 4.376, 21.528], [7.019, 10.299, 15.067], [9.23, 9.669, 23.482], [1.372, 7.835, 19.318], [4.031, 5.498, 17.9], [3.985, 2.467, 17.968], [9.231, 1.977, 23.534], [2.178, 0.082, 19.881], [3.983, 8.375, 23.112], [7.481, 1.652, 21.72], [2.165, 1.501, 18.295], [5.732, 5.788, 22.013], [5.921, 8.3, 19.34], [7.0, 8.307, 14.909], [2.278, 2.902, 19.786], [0.274, 2.466, 18.28], [2.232, 7.228, 23.537], [5.742, 0.316, 19.753], [5.731, 0.539, 22.01], [9.232, 7.228, 23.536], [6.444, 5.672, 14.915], [2.236, 5.443, 19.871], [3.98, 4.374, 21.53], [7.426, 4.468, 19.418], [7.482, 9.626, 21.525], [3.629, 1.086, 15.692], [3.98, 9.625, 21.527], [9.115, 8.184, 19.69], [2.23, 9.67, 23.485], [2.232, 0.54, 22.011], [0.483, 6.903, 21.722], [9.232, 0.54, 22.01], [5.732, 1.979, 23.535], [5.732, 4.42, 23.487], [5.603, 5.645, 19.868], [7.389, 6.045, 18.155], [7.482, 3.124, 23.111], [3.982, 1.652, 21.722], [0.793, 10.131, 17.476], [3.982, 6.901, 21.724], [7.48, 4.375, 21.528], [2.229, 4.419, 23.488], [6.108, 2.005, 17.837], [9.232, 5.789, 22.012], [7.518, 9.657, 19.266], [9.338, 5.188, 19.818], [0.032, 9.123, 15.026], [0.393, 9.421, 19.439], [3.958, 4.05, 19.384], [9.232, 4.418, 23.484], [7.967, 2.966, 18.317], [4.118, 9.592, 19.374], [5.733, 9.67, 23.484], [0.643, 4.161, 19.415], [5.684, 3.699, 14.512], [3.982, 3.124, 23.112], [3.272, 8.677, 13.773], [5.566, 0.614, 16.149], [8.448, 1.064, 14.769], [5.252, 6.818, 18.428], [9.632, 1.251, 9.948], [9.249, 0.306, 19.784], [8.773, 7.199, 18.219], [6.044, 3.313, 16.409], [1.999, 1.999, 16.326], [0.65, 3.403, 16.309], [7.901, 5.371, 13.597], [5.112, 6.824, 12.649], [3.411, 6.194, 11.911], [9.162, 1.471, 18.082], [8.05, 8.531, 17.496], [4.221, 2.376, 14.383], [2.539, 10.0, 15.097], [10.43, 8.772, 13.124], [9.794, 3.237, 15.095]]}, "structure_after_r2SCAN": {"cell_angstrom": [10.5, 10.5, 29.0], "elements": "O O O O O Si O Si O O O O Si O Si O Si O Si O O O O Si O Si Si Si O Si O O O Si O Si Si O Si Si O O Si O O Si O Si O O O O O O O Si Si O O O O Si O O O O O O Si O O Si O O O O Hf O Hf Hf Hf Hf O O O O O O O Hf O O O O O O Hf O Hf Hf O O O O O O Hf O O O O Hf O Hf O O O Hf O Hf O O O O Hf O O O O O Hf Hf Hf O O Hf Hf O O Hf O Hf Hf Hf Mg O O V O O V O O Mg Mg Mg O Mg O O O Mg O", "tags": "1110100010101001100111111110100100011111110100100011001110100000010000101121112222212122212111212212111121221121212122222211221222121111121121121111111111111111111", "positions_angstrom": [[3.466, 2.004, 10.059], [1.725, 7.97, 12.622], [5.95, -0.159, 13.44], [7.817, 4.798, 8.229], [9.749, 5.107, 13.084], [1.522, 1.25, 6.478], [5.402, 3.393, 7.972], [4.64, 0.647, 6.61], [1.929, 7.672, 16.291], [2.52, 8.545, 5.658], [4.22, 4.593, 10.032], [1.077, 5.396, 6.959], [4.287, 0.664, 9.66], [9.558, 6.74, 8.19], [8.636, 4.002, 7.073], [9.802, 9.977, 11.933], [5.909, 6.922, 15.11], [3.071, 0.876, 6.364], [10.462, 2.067, 8.832], [4.532, 7.103, 14.324], [7.018, 6.439, 12.305], [7.127, 8.952, 11.491], [10.001, 6.54, 17.19], [9.987, 5.731, 11.67], [7.457, 3.13, 13.66], [2.087, 6.995, 11.41], [1.213, 9.08, 15.87], [1.106, 8.886, 6.376], [9.367, 7.322, 11.762], [4.436, 5.568, 5.977], [0.708, 10.421, 5.916], [0.92, 3.033, 9.798], [4.964, 9.688, 5.976], [10.241, 6.297, 6.771], [1.336, 2.779, 5.873], [8.833, 2.214, 13.958], [3.77, 4.511, 11.586], [7.629, 6.96, 9.803], [2.038, 2.4, 10.777], [10.14, 0.921, 11.479], [2.46, 7.633, 10.009], [9.237, 5.027, 10.409], [2.011, 4.146, 6.505], [9.492, 2.033, 12.492], [1.316, 8.785, 8.002], [4.153, 4.334, 8.457], [2.545, 3.521, 11.85], [5.995, 3.208, 6.448], [0.04, 7.7, 5.993], [4.352, 5.691, 7.598], [0.982, 5.879, 11.143], [5.355, 0.296, 10.824], [7.597, 3.036, 6.342], [9.241, 5.176, 6.104], [3.068, 10.109, 9.656], [7.767, 7.486, 11.329], [5.74, 9.683, 11.955], [9.753, 3.099, 7.814], [4.582, 8.575, 12.115], [5.626, 4.54, 5.583], [3.855, 8.33, 7.897], [4.02, 8.399, 6.267], [4.667, 7.1, 5.531], [5.421, 1.825, 5.844], [1.115, 1.322, 8.023], [1.289, 1.181, 11.519], [2.792, 3.655, 7.858], [5.012, 0.698, 8.194], [2.661, 8.774, 8.92], [3.067, 4.83, 5.463], [4.993, 4.441, 12.627], [8.626, 5.834, 9.159], [1.21, 4.562, 17.41], [5.505, 7.108, 16.694], [2.18, 1.685, 23.36], [3.496, 10.233, 17.571], [2.07, 6.378, 17.753], [5.729, 2.926, 19.406], [7.43, 8.083, 22.933], [2.178, 5.496, 21.838], [0.429, 8.084, 22.936], [0.43, 2.832, 22.935], [7.43, 6.61, 21.545], [7.502, 0.203, 17.484], [0.429, 9.334, 21.351], [3.688, 7.44, 18.624], [0.43, 1.361, 21.545], [5.68, 6.938, 23.359], [0.43, 4.084, 21.353], [6.987, 10.038, 15.105], [9.177, 9.377, 23.306], [1.217, 7.534, 19.081], [4.003, 5.247, 17.729], [3.936, 2.21, 17.835], [9.178, 1.685, 23.359], [2.125, -0.197, 19.718], [3.93, 8.082, 22.936], [7.428, 1.36, 21.545], [2.122, 1.244, 18.12], [5.678, 5.496, 21.837], [5.867, 8.055, 19.159], [7.0, 8.062, 14.798], [2.212, 2.643, 19.624], [0.228, 2.221, 18.115], [2.179, 6.936, 23.361], [5.713, 0.059, 19.57], [5.678, 0.247, 21.835], [9.179, 6.936, 23.361], [6.462, 5.423, 14.844], [2.193, 5.183, 19.704], [3.927, 4.082, 21.354], [7.37, 4.196, 19.243], [7.429, 9.333, 21.349], [3.599, 0.877, 15.483], [3.927, 9.332, 21.352], [9.049, 7.918, 19.478], [2.177, 9.378, 23.309], [2.178, 0.247, 21.836], [0.429, 6.61, 21.546], [9.179, 0.248, 21.834], [5.679, 1.687, 23.36], [5.678, 4.128, 23.311], [5.54, 5.382, 19.714], [7.242, 5.808, 18.007], [7.429, 2.832, 22.936], [3.929, 1.36, 21.546], [0.779, 9.915, 17.331], [3.929, 6.609, 21.549], [7.427, 4.083, 21.352], [2.176, 4.127, 23.312], [6.043, 1.748, 17.694], [9.179, 5.497, 21.836], [7.47, 9.406, 19.065], [9.275, 4.934, 19.634], [-0.049, 8.958, 14.945], [0.344, 9.172, 19.263], [3.894, 3.785, 19.22], [9.178, 4.126, 23.309], [7.914, 2.686, 18.176], [4.07, 9.328, 19.198], [5.68, 9.378, 23.308], [0.589, 3.906, 19.23], [5.66, 3.492, 14.381], [3.929, 2.832, 22.937], [3.291, 8.456, 13.65], [5.473, 0.389, 16.084], [8.357, 0.79, 14.61], [5.247, 6.543, 18.276], [9.63, 1.201, 9.902], [9.192, 0.041, 19.588], [8.674, 6.938, 18.017], [5.971, 3.07, 16.284], [1.987, 1.779, 16.167], [0.654, 3.186, 16.13], [7.93, 5.152, 13.524], [5.13, 6.67, 12.472], [3.361, 6.084, 11.886], [9.129, 1.229, 17.826], [7.946, 8.285, 17.304], [4.18, 2.193, 14.211], [2.503, 9.767, 14.957], [10.418, 8.641, 13.044], [9.667, 2.944, 15.09]]}, "run_times": ["melt and quench of 2 cells with the learned potential PET-MAD, 64 runs (163 atoms): 3,228 to 6,364 s each on 4 vCPUs (AMD EPYC, Intel Xeon).", "r²SCAN relaxation, 128 runs (163 atoms): 107 to 753 s each on 16 vCPUs (AMD EPYC, Intel Xeon).", "HSE06 single point, 4 runs (163 atoms): 547 to 902 s each on 16 vCPUs (AMD EPYC, Intel Xeon)."]}